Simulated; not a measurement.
{"formula": "YRhC2", "space_group": "Amm2", "property": "optical response and colour of a metal", "method": {"name": "r²SCAN", "program": "dft", "known_error": "In our tests on 21 metals, its reflectance near 633 nm missed the measured one by 4 percentage points in the median, but by 19 to 28 in copper, TiN and AuAl₂, and in an earlier test by 38 in VN."}, "notes": ["The spectrum is that of independent particles, without local fields or spin–orbit coupling. The free electrons' damping isn't calculated, but taken as 0.1 eV. The transitions between bands are smeared by 0.1 eV, and their lifetimes, which would smooth peaks and dips, are left out.", "The lowest plasmon is taken as the first energy at which ε₁ rises through zero with an ε₂ under 2, or under 5 if that zero is sharp. The strongest peak of energy loss can lie far higher. Over 8 eV ε₁ often grazes zero, so the plasmon can be many eV wide, and another zero could have counted. Its energy hasn't been tested against measurement."], "values": {"unscreened_plasma_energy_of_free_electrons_eV": 2.51, "least_unscreened_plasma_energy_over_polarisations_eV": 2.19, "polarisation_of_plasmon_and_onset": "along a", "lowest_plasmon_eV": 12.05, "interband_onset_eV": null, "reflectance_percent": {"450 nm": 36, "550 nm": 38, "633 nm": 41, "650 nm": 41}, "permittivity_at_633_nm": {"ε1": 15, "ε2": 11}, "dip_in_reflectance": {"wavelength_nm": 420, "reflectance_percent": 34}, "interband_ε2": {"0.5 eV": 10, "0.75 eV": 23, "1 eV": 12, "1.25 eV": 6.5, "1.5 eV": 4.8, "2 eV": 12, "3 eV": 10, "5 eV": 7.4}, "colour_CIELAB": {"L*": 68, "a*": 3, "b*": 4, "C*": 5}, "sunlight_absorbed_by_an_opaque_piece_percent": 57, "daylight_through_a_10_nm_film_percent": 40, "width_of_hyperbolic_range_eV": 0.62, "absorption_of_a_small_sphere_in_water_um2_per_um3": {"400 to 700 nm": 13, "700 to 1350 nm": 6.3}, "mean_interband_ε2_from_800_to_2500_nm": 12}, "structure": {"cell": {"a": 3.521, "b": 4.666, "c": 6.495}, "sites": [["Y", "2a", 0, 0, 0], ["Rh", "2b", 0.5, 0, 0.3758], ["C", "4e", 0.5, 0.144, 0.6872]], "relaxed_in": "r²SCAN", "starting_structure": "a calculated one from the Alexandria database"}, "ground_state": {"method": "r²SCAN", "program": "dft", "energy_above_hull_meV_per_atom": 13, "magnetic_order": "none"}, "notes_on_the_results": {"notes": ["A reflectance is a flat surface's at normal incidence, and the colour is that of its mirror reflection in daylight. They and ε are means over polarisations. The film is free-standing, and the sunlight is AM1.5G. The sphere is far smaller than the wavelength, and a value for a range is a mean over photon energy. The dip is the lowest clear local minimum from 390 to 750 nm, and its place is only rough.", "The crystal is so anisotropic that the film is calculated from the whole tensor of ε, and not from its mean. The film's value is the daylight that passes through flat grains which are much wider than the wavelength, averaged over all their orientations, for unpolarised light that falls face on. A single crystal 10 nm thick would pass 22 to 46%, depending on its orientation. A film whose grains are far smaller than its thickness would pass 34%, by Bruggeman's effective medium. We haven't tested either model of the grains against a measured film, and grains of a size between them can give a value outside both.", "The free electrons' plasma energy is 2.51 eV (3.1 along a, 2.2 along b and 2.2 along c). The plasmon is given for light polarised along a, where the crystal conducts best. That polarisation's ε₁ first rises through zero at 0.48 eV, but with an ε₂ of 28 that is too damped to count as a plasmon. The lowest zero that is sharp, or has little loss, is the plasmon at 12.05 eV.", "Up to 8 eV, the mean ε₂ of the transitions between bands has local peaks of 23 at 0.8 eV, 15 at 2.2 eV and 12 at 3.8 eV. For light polarised along a, the ε₂ of the transitions between bands is already over 1 at 0.3 eV, the lowest energy that is looked at, so no onset is given. A clear window, in which it stays under 1 just above the plasmon, is looked for only where the plasmon lies under 5 eV.", "At 633 nm, by axis, ε is −0.22 + 3.7i along a, 23 + 15i along b and 23 + 14i along c. Depending on the polarisation, it reflects 28% along a, 48% along b and 47% along c, a contrast of 20 points.", "Between 0.5 and 5 eV, a small sphere of it in water absorbs with its most prominent peak at 1.78 eV, where its cross-section for each volume is 17 μm² per μm³ and ε is −2.6 + 3.8i for the polarisation that absorbs most. By 5 eV that cross-section has risen further, to 41. The sphere's plasmon needs ε₁ near −3.5 and a small ε₂.", "From 1.04 eV to 1.66 eV the crystal is hyperbolic: ε₁ is negative for one polarisation and positive for another, and in both larger in size than ε₂. The loss matters least at 1.36 eV, where ε is −12 + 8.0i along a, 17 + 3.8i along b and 14 + 5.2i along c. Its lower end is set by the negative ε₁, and just beyond it ε is −25 + 25i along a. Its upper end is set by the negative ε₁, and just beyond it ε is −4.3 + 4.3i along a."]}, "run_times": {"this_property": ["r²SCAN single point with independent-particle optics (4 atoms, 1,152 k-points, 576-point k-mesh for the optics, 47 bands, k·p interpolation between the k-points): 28 s on 4 vCPUs (AMD EPYC)."]}}